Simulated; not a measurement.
{"formula": "CsCrV2O7", "space_group": "P2/c", "property": "orbital make-up of the electronic states", "method": {"name": "r²SCAN+U (U = 1 eV on Cr and 1 eV on V), with Löwdin's projections of the states", "program": "our DFT code", "known_error": "In our tests on eleven compounds of Cr to Ni, VASP's U, which acts on other orbitals than our DFT code's, gave the d states 1 to 9 points more of the valence edge, in one made the lowest empty state another band's, and moved the d states' centre up by up to 0.4 eV and the anion's p down by up to 0.6 in the five where those were compared, while another choice of orbitals often changes a share by 10 to 60% of itself."}, "notes": ["Our DFT code projects the states on free atoms' orbitals, made orthogonal by Löwdin's method, and our own script averages over energy, so counts and shares are approximate.", "A shell's centre is the mean energy of the middle 80% of its filled states, over all its element's atoms, and its marks are the means around their 10% and 90% points. Its count includes its share of the bonds, so a formally empty shell has one too.", "What a shell has below the lowest energy that is counted, as in the 2s bands of N, O and F, is left out, so its count can be short.", "Energies are from the valence-band top, and states are counted down to −12 eV, or −17 for Cs 5p. A shell may have gaps between its marks, so its centre is a mean and needn't be a level. Weight in a distant band can pull a mark far out, and the centre too.", "The U lowers the filled states of the shell that it acts on and raises the empty ones, so these figures depend on its size.", "The shares of the highest filled and the lowest empty state are means over any states that are degenerate with them. Those within 0.3 eV can differ, since a flatter band nearby can outweigh that state.", "The rest of the states lies in shells that aren't named, such as most elements' outer s, or in no orbital, as between the atoms. Most metals' empty p shells aren't projected on, so their neighbours' counts and shares take in part of that weight.", "The empty d shell of Cs isn't projected on, so the other atoms' shares take in part of that weight.", "These states are calculated without spin–orbit coupling, which would split Cs 5p.", "The remaining notes are on the crystal's structure and ground state.", "In our tests on oxides, the gap in r²SCAN with a U missed measured ones by 0.5 eV on average, and was about as often too wide as too narrow.", "r²SCAN+U can choose the wrong magnetic order, or give one to a crystal that really has none."], "caution": "The crystal's structure or ground state is in some doubt; see the notes after the results.", "structure": {"cell": {"a": 8.85, "b": 4.892, "c": 6.888, "beta": 100.51}, "sites": [["Cs", "2e", 0, 0.3826, 0.25], ["Cr", "2b", 0.5, 0.5, 0], ["V", "4g", 0.3402, 0.0044, 0.1257], ["O", "2f", 0.5, 0.7145, 0.25], ["O", "4g", 0.172, 0.1192, 0.6258], ["O", "4g", 0.3083, 0.3208, 0.0244], ["O", "4g", 0.3951, 0.1588, 0.3897]], "relaxed_in": "r²SCAN+U (U = 1 eV on Cr and 1 eV on V)", "starting_structure": "a calculated one from the Materials Project"}, "values": {"filled_shells": {"Cs 5p": {"electrons_per_atom": 5.9, "centre_eV": -6.76, "lower_mark_eV": -7.5, "upper_mark_eV": -5.1}, "Cr 3d": {"electrons_per_atom": 4.0, "centre_eV": -2.16, "lower_mark_eV": -5.2, "upper_mark_eV": -0.2}, "V 3d": {"electrons_per_atom": 2.9, "centre_eV": -4.02, "lower_mark_eV": -5.5, "upper_mark_eV": -2.2}, "O 2p": {"electrons_per_atom": 4.8, "centre_eV": -3.26, "lower_mark_eV": -5.3, "upper_mark_eV": -1.5}}, "shares_within_0.3_eV_of_the_valence_band_top_percent": {"Cr 3d": 54, "O 2p": 37, "V 3d": 5, "the rest": 3}, "shares_within_0.3_eV_of_the_conduction_band_bottom_percent": {"V 3d": 74, "O 2p": 19, "Cr 3d": 5, "the rest": 3}, "shares_of_the_highest_filled_state_percent": {"Cr 3d": 48, "O 2p": 46, "V 3d": 3, "the rest": 2}, "shares_of_the_lowest_empty_state_percent": {"V 3d": 78, "O 2p": 11, "Cr 3d": 10, "the rest": 1}, "other_spins_edge_below_the_valence_band_top_eV": 1.08, "other_spins_edge_above_the_conduction_band_bottom_eV": 0.0, "top_and_bottom_have_opposite_spins": true}, "ground_state": {"method": "r²SCAN+U", "program": "our DFT code", "energy_above_hull_meV_per_atom": 14, "magnetic_order": "ferromagnetic", "kind_of_order_is_decided_in_this_method": false}, "notes_on_the_results": {"notes": ["The highest energy at which Cs 5p holds most of the states is −6.18 eV, with no empty range between that and the next filled states.", "The remaining notes are on the crystal's structure and ground state.", "The magnetic order is undecided, since the lowest states are too close to rank with confidence."]}, "run_times": {"this_property": ["Our DFT code, r²SCAN+U single point with density of states (22 atoms, 60 k-points, 672-point k-mesh for the density of states, spin-polarised): 82 s on 16 vCPUs (AMD EPYC)."]}}